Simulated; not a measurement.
{"material": "Pt₃Ga on Si(001)", "family": "metallic compounds on silicon and germanium", "design": {"semiconductor": "Si", "face": "(001)", "contact": "Pt3Ga"}, "name": "Pt₃Ga on Si(001)", "semiconductor": "Si", "semiconductor_face": "(001)", "contact": "Pt3Ga", "contact_structure": "relaxed from COD 1523390", "contact_space_group": "P4/mbm", "spin": "none, so any magnetic order is left out", "terminating_element": null, "segregated_element": null, "method": "Periodic cells of alternating semiconductor and contact, each with two interfaces and its own orientation of the contact, which takes the strain. The learned potential PET-MAD chose each cell's endings and arrangement. Our DFT code then relaxed all but the semiconductor's middle in r²SCAN (PAW, 480 eV). A barrier joins r²SCAN's Fermi level to the bulk's HSE06 band edges through the electrostatic potential in that middle, with spin–orbit coupling in the valence edge. It and the interface energy are means of the cell's two interfaces. The interface energy is against the bulk semiconductor and the strained contact, whose strain energy is the learned potential's, at the chemical potentials given, which are in the middle of any range that is left free, and against the pure element for any added atoms. That with no reservoir has each cell at the potentials that favour it least, of those that the two crystals allow. A relaxation has settled once its forces are under 0.12 eV/Å and the next step promises under 0.03 eV, or once they are under 0.35 eV/Å and two steps have gained under 0.03 eV.", "check_against_measurements": {"summary": "This method failed its comparison with measurements on such contacts. Against published barriers of 12 compound contacts on Si and Ge, half of them sputtered nitrides and most with one reading, it was 0.30 eV off (root mean square). The difference between two contacts was 0.36 eV off, which is worse than the 0.26 eV of predicting none, and had the right sign in only 7 of 18 pairs that differ by 0.2 eV or more. Three of the nitrides, including the worst miss, had an amorphous layer at the interface, which the calculation lacks, but it fails without them too. SiGe and interface energies are unchecked. So these values are this method's, and aren't known to be a real contact's.", "properties": {}}, "notes": ["every interface is clean and at 0 K; the search lets the outer 3 to 4 Å of each crystal mix, which for a reactive metal can take up most or all of the contact, as that may be only 11 Å thick", "the search is short and can miss the lowest arrangement, and the barriers have no image lowering or band bending", "the k-mesh is shifted to leave out the zone's centre, so states at a band's very edge aren't sampled; a negative barrier means that the Fermi level lies in the band, and its size is rough", "VASP supplied the band edges' small steps from the k-mesh to the true extrema, and the spin–orbit shift"], "caution": "Some of these results are doubtful; see the notes after them.", "electron_barrier_eV": 0.56, "hole_barrier_eV": 0.56, "hse06_band_gap_eV": 1.12, "interface_energy_J_per_m2": -1.03, "interface_energy_with_no_reservoir_J_per_m2": -0.64, "values_are": "means over the cells", "cells_without_a_result": 0, "barrier_standard_error_eV": 0.21, "barrier_standard_error_is": "from the difference between a cell's two interfaces", "chemical_potentials_against_the_elements_eV": {"Si": 0.0, "Pt": -0.32, "Ga": -0.96}, "cells": [{"contact_face": "(110)", "contact_strains_percent": [-1.1, -2.8], "area_angstrom2": 59.2, "formula": "Ga12Pt45Si67", "electron_barrier_eV": 0.56, "hole_barrier_eV": 0.56, "interface_energy_J_per_m2": -1.03, "rough_electron_barriers_at_the_semiconductors_upper_and_lower_faces_from_the_field_in_its_middle_eV": [0.35, 0.77], "depth_of_the_deepest_atom_whose_bonding_differs_from_the_bulks_angstrom": 5.5, "k_mesh": [4, 4, 1], "largest_force_eV_per_angstrom": 0.096, "relaxation_settled": true, "thickest_mixed_layer_angstrom": 3.3, "contact_atoms": 57, "contact_atoms_over_3.6_angstrom_from_the_semiconductors": 24, "structure_from_the_learned_potential": {"lattice_angstrom": [[7.693, 0.0, 0.0], [0.0, 7.693, 0.0], [-1.681, -2.592, 36.375]], "species": ["Ga", "Ga", "Ga", "Pt", "Ga", "Pt", "Pt", "Pt", "Si", "Pt", "Si", "Pt", "Si", "Pt", "Pt", "Si", "Si", "Pt", "Pt", "Si", "Pt", "Pt", "Pt", "Si", "Si", "Si", "Si", "Si", "Si", "Si", "Si", "Si", "Si", "Si", "Si", "Si", "Si", "Si", "Si", "Si", "Si", "Si", "Si", "Si", "Si", "Si", "Si", "Si", "Si", "Si", "Si", "Si", "Si", "Si", "Si", "Si", "Si", "Si", "Si", "Si", "Si", "Si", "Si", "Si", "Si", "Si", "Si", "Si", "Si", "Si", "Si", "Si", "Si", "Si", "Si", "Si", "Si", "Pt", "Pt", "Si", "Si", "Si", "Pt", "Pt", "Si", "Pt", "Si", "Si", "Si", "Pt", "Pt", "Pt", "Pt", "Pt", "Pt", "Pt", "Ga", "Ga", "Ga", "Ga", "Pt", "Pt", "Pt", "Pt", "Pt", "Pt", "Pt", "Pt", "Ga", "Ga", "Ga", "Ga", "Pt", "Pt", "Pt", "Pt", "Pt", "Pt", "Pt", "Pt", "Pt", "Pt", "Pt", "Pt"], "cartesian_positions_angstrom": [[7.381, 6.072, -15.576], [7.364, 1.798, -15.464], [3.272, 5.646, -15.322], [1.424, 3.792, -15.199], [3.46, 2.05, -15.172], [5.499, 4.006, -15.112], [1.583, 0.186, -14.817], [5.478, 0.14, -14.707], [5.292, 5.769, -13.568], [7.51, 2.903, -13.076], [1.495, 4.76, -13.119], [7.543, 6.617, -13.029], [5.108, 3.274, -12.923], [3.128, 6.419, -12.901], [3.8, 1.371, -12.595], [1.344, 0.94, -12.563], [6.177, 0.934, -12.389], [3.21, 3.975, -11.466], [5.783, 5.005, -11.407], [0.802, 3.832, -10.867], [7.678, 1.615, -10.479], [2.427, 0.034, -10.486], [0.208, 6.072, -10.27], [3.851, 5.865, -10.191], [3.767, 2.058, -10.168], [5.829, 1.912, -8.999], [5.95, 5.756, -8.91], [1.743, 1.876, -8.837], [1.91, 5.867, -8.714], [5.766, 0.02, -7.568], [5.807, 3.815, -7.554], [1.944, 3.839, -7.495], [1.903, 0.056, -7.338], [3.885, 3.836, -6.154], [3.887, 0.008, -6.113], [0.007, 3.844, -6.136], [-0.067, 0.003, -6.099], [3.846, 5.77, -4.76], [3.846, 1.923, -4.76], [0.0, 5.77, -4.76], [0.0, 1.923, -4.76], [5.77, 1.923, -3.4], [5.77, 5.77, -3.4], [1.923, 1.923, -3.4], [1.923, 5.77, -3.4], [5.77, 3.846, -2.04], [5.77, 7.693, -2.04], [1.923, 3.846, -2.04], [1.923, 7.693, -2.04], [0.0, 0.0, -0.68], [0.0, 3.846, -0.68], [3.846, 0.0, -0.68], [3.846, 3.846, -0.68], [0.0, 1.923, 0.68], [0.0, 5.77, 0.68], [3.846, 1.923, 0.68], [3.846, 5.77, 0.68], [1.923, 5.77, 2.04], [1.923, 1.923, 2.04], [5.77, 5.77, 2.04], [5.77, 1.923, 2.04], [1.923, 7.693, 3.4], [1.923, 3.846, 3.4], [5.77, 7.693, 3.4], [5.77, 3.846, 3.4], [3.846, 3.846, 4.76], [3.846, 0.0, 4.76], [0.0, 3.846, 4.76], [0.0, 0.0, 4.76], [3.914, 5.734, 6.142], [3.804, 1.93, 6.134], [7.744, 5.784, 6.11], [7.568, 1.901, 6.1], [1.802, 2.233, 7.414], [5.72, 2.422, 7.528], [1.993, 5.808, 7.479], [5.866, 5.678, 7.48], [3.744, 1.464, 8.642], [7.514, 1.305, 8.75], [5.6, -0.08, 8.749], [1.078, 3.926, 8.806], [1.89, -0.012, 8.835], [6.362, 4.099, 9.128], [2.311, 5.547, 10.025], [4.582, 5.107, 10.389], [4.549, -0.272, 10.883], [2.698, 1.758, 10.882], [7.602, 5.396, 10.882], [6.486, 1.138, 10.976], [0.904, -0.036, 11.04], [0.698, 3.061, 11.08], [4.812, 2.853, 11.125], [3.853, 5.14, 12.709], [3.631, 1.293, 13.046], [7.414, 1.309, 13.139], [7.213, 5.035, 13.138], [1.856, 7.028, 13.245], [1.812, 3.163, 13.316], [5.614, 7.011, 13.298], [5.561, 3.21, 13.515], [1.785, 5.11, 14.803], [1.785, 1.22, 15.119], [7.534, 6.984, 15.114], [3.673, 3.214, 15.181], [3.739, 6.956, 15.043], [7.579, 3.177, 15.237], [5.606, 1.246, 15.232], [5.632, 5.078, 15.614], [1.769, 7.136, 17.166], [1.819, 3.039, 17.194], [5.65, 7.117, 17.157], [5.605, 3.056, 17.164], [7.621, 1.195, 17.179], [3.652, 1.14, 17.179], [3.289, 5.154, 17.183], [0.319, 5.092, 17.17], [5.638, 5.109, 18.701], [5.626, 1.243, 19.083], [3.729, 6.975, 19.355], [7.569, 3.21, 19.144], [7.583, 6.939, 19.185], [3.723, 3.22, 19.137], [1.803, 1.23, 19.267], [1.835, 5.081, 19.596]]}, "structure_relaxed_in_r2scan": {"lattice_angstrom": [[7.693, 0.0, 0.0], [0.0, 7.693, 0.0], [-1.686, -2.562, 36.372]], "species": ["Ga", "Ga", "Ga", "Pt", "Ga", "Pt", "Pt", "Pt", "Si", "Pt", "Si", "Pt", "Si", "Pt", "Pt", "Si", "Si", "Pt", "Pt", "Si", "Pt", "Pt", "Pt", "Si", "Si", "Si", "Si", "Si", "Si", "Si", "Si", "Si", "Si", "Si", "Si", "Si", "Si", "Si", "Si", "Si", "Si", "Si", "Si", "Si", "Si", "Si", "Si", "Si", "Si", "Si", "Si", "Si", "Si", "Si", "Si", "Si", "Si", "Si", "Si", "Si", "Si", "Si", "Si", "Si", "Si", "Si", "Si", "Si", "Si", "Si", "Si", "Si", "Si", "Si", "Si", "Si", "Si", "Pt", "Pt", "Si", "Si", "Si", "Pt", "Pt", "Si", "Pt", "Si", "Si", "Si", "Pt", "Pt", "Pt", "Pt", "Pt", "Pt", "Pt", "Ga", "Ga", "Ga", "Ga", "Pt", "Pt", "Pt", "Pt", "Pt", "Pt", "Pt", "Pt", "Ga", "Ga", "Ga", "Ga", "Pt", "Pt", "Pt", "Pt", "Pt", "Pt", "Pt", "Pt", "Pt", "Pt", "Pt", "Pt"], "cartesian_positions_angstrom": [[7.385, 5.98, -15.547], [7.394, 1.767, -15.454], [3.321, 5.586, -15.336], [1.512, 3.722, -15.21], [3.472, 2.037, -15.171], [5.526, 4.029, -15.066], [1.566, 0.117, -14.861], [5.476, 0.121, -14.682], [5.311, 5.775, -13.508], [7.527, 2.896, -13.122], [1.57, 4.722, -13.164], [7.57, 6.566, -12.999], [5.106, 3.251, -12.922], [3.133, 6.438, -12.944], [3.817, 1.367, -12.561], [1.364, 0.881, -12.602], [6.211, 0.916, -12.426], [3.207, 3.993, -11.431], [5.789, 4.917, -11.373], [0.776, 3.864, -10.926], [7.655, 1.687, -10.556], [2.384, 0.016, -10.525], [0.202, 6.062, -10.238], [3.859, 5.892, -10.215], [3.76, 2.048, -10.167], [5.835, 1.924, -9.03], [5.956, 5.781, -8.881], [1.716, 1.869, -8.874], [1.909, 5.886, -8.673], [5.757, 0.051, -7.565], [5.794, 3.814, -7.571], [1.936, 3.826, -7.508], [1.884, 0.074, -7.319], [3.877, 3.836, -6.158], [3.878, 0.011, -6.112], [-0.002, 3.846, -6.145], [-0.079, 0.008, -6.088], [3.846, 5.77, -4.76], [3.846, 1.923, -4.76], [0.0, 5.77, -4.76], [0.0, 1.923, -4.76], [5.77, 1.923, -3.4], [5.77, 5.77, -3.4], [1.923, 1.923, -3.4], [1.923, 5.77, -3.4], [5.77, 3.846, -2.04], [5.77, 7.693, -2.04], [1.923, 3.846, -2.04], [1.923, 7.693, -2.04], [0.0, 0.0, -0.68], [0.0, 3.846, -0.68], [3.846, 0.0, -0.68], [3.846, 3.846, -0.68], [0.0, 1.923, 0.68], [0.0, 5.77, 0.68], [3.846, 1.923, 0.68], [3.846, 5.77, 0.68], [1.923, 5.77, 2.04], [1.923, 1.923, 2.04], [5.77, 5.77, 2.04], [5.77, 1.923, 2.04], [1.923, 7.693, 3.4], [1.923, 3.846, 3.4], [5.77, 7.693, 3.4], [5.77, 3.846, 3.4], [3.846, 3.846, 4.76], [3.846, 0.0, 4.76], [0.0, 3.846, 4.76], [0.0, 0.0, 4.76], [3.91, 5.732, 6.145], [3.814, 1.929, 6.129], [7.729, 5.784, 6.116], [7.538, 1.901, 6.089], [1.796, 2.234, 7.403], [5.721, 2.47, 7.527], [1.982, 5.779, 7.487], [5.856, 5.67, 7.501], [3.716, 1.478, 8.627], [7.487, 1.293, 8.736], [5.577, -0.071, 8.747], [1.101, 3.899, 8.839], [1.845, -0.009, 8.812], [6.369, 4.112, 9.187], [2.334, 5.585, 10.008], [4.608, 5.138, 10.437], [4.548, -0.235, 10.876], [2.68, 1.706, 10.936], [7.656, 5.358, 10.912], [6.481, 1.205, 10.982], [0.862, -0.064, 11.036], [0.671, 3.025, 11.084], [4.749, 2.857, 11.114], [3.864, 5.184, 12.736], [3.618, 1.288, 13.081], [7.439, 1.31, 13.137], [7.183, 5.036, 13.143], [1.835, 7.076, 13.264], [1.806, 3.148, 13.331], [5.622, 7.033, 13.286], [5.541, 3.212, 13.501], [1.778, 5.123, 14.779], [1.79, 1.236, 15.204], [7.533, 6.997, 15.126], [3.672, 3.238, 15.202], [3.746, 6.951, 15.055], [7.572, 3.192, 15.224], [5.6, 1.256, 15.202], [5.632, 5.078, 15.658], [1.75, 7.154, 17.151], [1.835, 3.047, 17.192], [5.663, 7.108, 17.176], [5.598, 3.06, 17.186], [7.546, 1.232, 17.191], [3.722, 1.111, 17.205], [3.29, 5.189, 17.207], [0.319, 5.083, 17.162], [5.631, 5.12, 18.775], [5.628, 1.264, 19.155], [3.729, 7.001, 19.409], [7.571, 3.24, 19.162], [7.586, 6.952, 19.145], [3.72, 3.229, 19.13], [1.811, 1.238, 19.2], [1.847, 5.098, 19.622]]}}], "notes_on_the_results": {"notes": ["in its cell the two crystals have mixed, so the interface isn't abrupt: the barrier there is that of the mixed layer found, and not of the contact's own crystal and face, and the interface energy includes the heat of that reaction, as far as this thin cell and short search let it go", "the search could add or remove atoms at the chemical potentials given, as if from a reservoir, and the interface energy includes what that gained; had the two crystals been their only source, with pure elements left over, the same cells would give −0.64 J/m², or less if those elements reacted in turn"]}, "run_times": ["structure search with the learned potential PET-MAD, 2 runs (124 to 136 atoms): 586 to 718 s each on 16 vCPUs (AMD EPYC).", "r²SCAN relaxation in our DFT code (124 atoms): 103 s on 16 vCPUs (AMD EPYC).", "r²SCAN single point in our DFT code (124 atoms): 385 s on 16 vCPUs (AMD EPYC)."]}